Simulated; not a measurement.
{"formula": "BaCaFeF7", "space_group": "P2_1/c", "property": "orbital make-up of the electronic states", "method": {"name": "r²SCAN+U (U = 2.5 eV on Fe), with Löwdin's projections of the states", "program": "our DFT code", "known_error": "In our tests on eleven compounds of Cr to Ni, VASP's U, which acts on other orbitals than our DFT code's, gave the d states 1 to 9 points more of the valence edge, in one made the lowest empty state another band's, and moved the d states' centre up by up to 0.4 eV and the anion's p down by up to 0.6 in the five where those were compared, while another choice of orbitals often changes a share by 10 to 60% of itself."}, "notes": ["Our DFT code projects the states on free atoms' orbitals, made orthogonal by Löwdin's method, and our own script averages over energy, so counts and shares are approximate.", "A shell's centre is the mean energy of the middle 80% of its filled states, over all its element's atoms, and its marks are the means around their 10% and 90% points. Its count includes its share of the bonds, so a formally empty shell has one too.", "What a shell has below the lowest energy that is counted, as in the 2s bands of N, O and F, is left out, so its count can be short.", "Energies are from the valence-band top, and states are counted down to −12 eV, or −17 for Ba 5p. A shell may have gaps between its marks, so its centre is a mean and needn't be a level. Weight in a distant band can pull a mark far out, and the centre too.", "The U lowers the filled states of the shell that it acts on and raises the empty ones, so these figures depend on its size.", "The shares of the highest filled and the lowest empty state are means over any states that are degenerate with them. Those within 0.3 eV can differ, since a flatter band nearby can outweigh that state.", "The rest of the states lies in shells that aren't named, such as most elements' outer s, or in no orbital, as between the atoms. Most metals' empty p shells aren't projected on, so their neighbours' counts and shares take in part of that weight.", "The empty d shells of Ba and Ca are projected on for the shares, and not for the counts.", "The d shells of Ba and Ca are wide enough to take in part of the neighbours' states, so their weight in the filled states can be too high.", "These states are calculated without spin–orbit coupling, which would split Ba 5p.", "The remaining notes are on the crystal's structure and ground state.", "In our tests on five chlorides and bromides, the gap in r²SCAN with a U was up to 1.5 eV too narrow. We have tested no fluoride, whose gap may be several eV too narrow.", "r²SCAN+U can choose the wrong magnetic order, or give one to a crystal that really has none."], "caution": "The crystal's structure or ground state is in some doubt; see the notes after the results.", "values": {"filled_shells": {"Ba 5p": {"electrons_per_atom": 6.0, "centre_eV": -8.76, "lower_mark_eV": -8.9, "upper_mark_eV": -7.8}, "Fe 3d": {"electrons_per_atom": 5.5, "centre_eV": -5.0, "lower_mark_eV": -6.0, "upper_mark_eV": -1.1}, "F 2p": {"electrons_per_atom": 5.8, "centre_eV": -1.87, "lower_mark_eV": -3.5, "upper_mark_eV": -0.5}}, "shares_within_0.3_eV_of_the_valence_band_top_percent": {"F 2p": 80, "Fe 3d": 18, "the rest": 2}, "shares_within_0.3_eV_of_the_conduction_band_bottom_percent": {"Fe 3d": 92, "F 2p": 7}, "shares_of_the_highest_filled_state_percent": {"F 2p": 75, "Fe 3d": 22, "the rest": 2}, "shares_of_the_lowest_empty_state_percent": {"Fe 3d": 93, "F 2p": 6, "the rest": 1}}, "structure": {"cell": {"a": 5.561, "b": 10.857, "c": 9.468, "beta": 92.18}, "sites": [["Ba", "4e", 0.2291, 0.1547, 0.4781], ["Ca", "4e", 0.2193, 0.573, 0.363], ["Fe", "4e", 0.3008, 0.6532, 0.7042], ["F", "4e", 0.0211, 0.7375, 0.7725], ["F", "4e", 0.1044, 0.5214, 0.1459], ["F", "4e", 0.1518, -0.0119, 0.1094], ["F", "4e", 0.2181, 0.7349, 0.5256], ["F", "4e", 0.4087, 0.1083, 0.8997], ["F", "4e", 0.4013, 0.5553, 0.8611], ["F", "4e", 0.4951, 0.7072, 0.2734]], "relaxed_in": "r²SCAN+U (U = 2.5 eV on Fe)", "starting_structure": "a calculated one from the Materials Project"}, "ground_state": {"method": "r²SCAN+U", "program": "our DFT code", "energy_above_hull_meV_per_atom": 27, "magnetic_order": "antiferromagnetic", "kind_of_order_is_decided_in_this_method": false}, "notes_on_the_results": {"notes": ["The highest energy at which Ba 5p holds most of the states is −8.63 eV, and the next band begins 2.50 eV above that.", "The remaining notes are on the crystal's structure and ground state.", "The crystal's relaxation moved far from the starting structure.", "Another structure of this formula, one built by analogy with a form of BaCaCrF₇, in space group P2/c, lies 24 meV per atom below the crystal.", "The magnetic order is undecided, since the lowest states are too close to rank with confidence.", "The gap depends on the order: in r²SCAN+U and on the same k-points, another state, with a net moment of 2.5 μB per formula unit, has a gap that is 0.06 eV narrower."]}, "run_times": {"this_property": ["Our DFT code, r²SCAN+U single point with density of states, 2 runs (40 atoms, 45 k-points, 300-point k-mesh for the density of states, spin-polarised): 15 to 16 min each on 16 vCPUs (Intel Xeon).", "Of these, the runs added for the analysis of the shells (methods run: r²SCAN+U) used 4.1 vCPU-hours.", "Of these, the runs added for the analysis of the band edges (methods run: r²SCAN+U) used 4.2 vCPU-hours.", "A calculation may also rest on runs that weren't added for it."]}}